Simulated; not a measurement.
{"formula": "Sc4Ir2PdZn", "space_group": "R-3m", "property": "orbital make-up of the electronic states", "method": {"name": "r²SCAN, with Löwdin's projections of the states", "program": "our DFT code", "known_error": "In our tests on 61 crystals, our DFT code and VASP agreed within 0.05 eV on a centre and 1 point on a share nine times in ten, but another choice of orbitals often changes a share by 10 to 60% of itself, and typically moves a centre by 0.1 eV, or by 0.3 for an early metal's d and 0.7 for a metal's p."}, "notes": ["Our DFT code projects the states on free atoms' orbitals, made orthogonal by Löwdin's method, and our own script averages over energy, so counts and shares are approximate.", "A shell's centre is the mean energy of the middle 80% of its filled states, over all its element's atoms, and its marks are the means around their 10% and 90% points. Its count includes its share of the bonds, so a formally empty shell has one too.", "In our tests against measurement (in arXiv:1505.05245 and arXiv:2007.11150), r²SCAN put the d states of Zn and Cd 1.6 to 3.2 eV too high.", "Energies are from the Fermi level, and states are counted down to −12 eV, or −17 for Sc 3d and Zn 3d. A shell may have gaps between its marks, so its centre is a mean and needn't be a level. Weight in a distant band can pull a mark far out, and the centre too.", "Densities of states are of both spins, and are converged to about 5%, except beside narrow peaks and in dips. Those at the Fermi level are averaged over about 0.1 eV, so beside a steep edge they take in its tail.", "The rest of the states lies in shells that aren't named, such as most elements' outer s, or in no orbital, as between the atoms. Most metals' empty p shells aren't projected on, so their neighbours' counts and shares take in part of that weight.", "The d shell of Sc is wide enough to take in part of the neighbours' states, so its weight in the filled states and at the Fermi level can be too high.", "These states are calculated without spin–orbit coupling, which would split Ir 5d."], "values": {"filled_shells": {"Sc 3d": {"electrons_per_atom": 1.9, "centre_eV": -2.6, "lower_mark_eV": -4.8, "upper_mark_eV": -0.5}, "Ir 5d": {"electrons_per_atom": 8.1, "centre_eV": -2.98, "lower_mark_eV": -4.2, "upper_mark_eV": -2.0}, "Pd 4d": {"electrons_per_atom": 9.3, "centre_eV": -3.86, "lower_mark_eV": -4.7, "upper_mark_eV": -2.4}, "Zn 3d": {"electrons_per_atom": 9.9, "centre_eV": -7.66, "lower_mark_eV": -7.7, "upper_mark_eV": -7.6}}, "states_at_the_fermi_level_per_eV_per_atom": 0.56, "mean_states_per_eV_per_atom_in_ranges_from_the_fermi_level": {"−1.5 to 0 eV": 0.39, "−0.3 to 0 eV": 0.42, "0 to 0.3 eV": 0.59, "0 to 1.5 eV": 0.76}, "shares_at_the_fermi_level_percent": {"Sc 3d": 43, "Ir 5d": 18, "Pd 4d": 6, "the rest": 33}, "states_at_the_fermi_level_per_eV_per_atom_of_its_element": {"Sc 3d": 0.48, "Ir 5d": 0.4, "Pd 4d": 0.29, "Zn 3d": 0.01}}, "structure": {"cell": {"a": 4.6, "c": 22.577}, "sites": [["Sc", "6c", 0, 0, 0.1243], ["Sc", "6c", 0, 0, 0.3743], ["Ir", "6c", 0, 0, 0.2488], ["Pd", "3a", 0, 0, 0], ["Zn", "3b", 0, 0, 0.5]], "relaxed_in": "r²SCAN", "starting_structure": "a calculated one from the Alexandria database"}, "ground_state": {"method": "r²SCAN", "program": "our DFT code", "energy_above_hull_meV_per_atom": 4, "magnetic_order": "none"}, "notes_on_the_results": {"notes": ["Within 1.5 eV of the Fermi level the density of states, per eV and atom and averaged over about 0.1 eV, is highest (1.20) at the upper end of that range. Within 1.5 eV of the Fermi level it is lowest (0.19) at −1.20 eV."]}, "run_times": {"this_property": ["Our DFT code, r²SCAN single point with density of states (8 atoms, 9×9×9 k-mesh, 17×17×17 k-mesh for the density of states): 30 s on 16 vCPUs (AMD EPYC)."]}}